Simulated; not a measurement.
{"material": "amorphous HfO₂", "defect": "S in place of O", "method": "These results are calculated by density functional theory, in the hybrid HSE06 unless a key names another functional. The film is modelled by 6 periodic cells, with no surface, which were chosen from 12 for a low energy and a wide gap. First the learned potential PET-MAD-S 1.6 quenched them from the melt at about 70 K/ps, with springs to keep hot anions from pairing. r²SCAN then aged each by keeping whichever of over 100 local disturbances lowered it, and r²SCAN+rVV10 relaxed it to zero stress. Plain r²SCAN then relaxed its atoms once more. Each site is a random O atom of a cell. The film only relaxes about the defect, and isn't melted or annealed with it, so an impurity that was there during growth may be bonded otherwise. Our plane-wave PAW DFT code relaxed each charge at fixed volume and spin, first in r²SCAN (500 eV) from distorted starts and from the neighbouring charges' structures, and then in HSE06 (450 eV) from the best of those, at Γ. Spin–orbit coupling and zero-point motion are left out. Charged cells have Kumagai and Oba's correction, and vertical levels that of Gake et al., both in our own code, with the film's dielectric constants from perturbation theory in r²SCAN, at Γ in one to three of its cells.", "known_error": "In our tests, mostly on vacancies, H and main-group guests in oxides and nitrides, a site's thermodynamic level in HSE06 moved by 0.05 eV in VASP at the same structures (root mean square), by 0.2 in a cell four times as large, and by 0.2 with 60% more starts, which moved a mean of six sites by 0.1. Most hardly moved, and a few by 1 eV or more. Those starts moved HSE06's vertical levels by 0.4 eV, and formation energies in both HSE06 and r²SCAN by 0.2, apart from two sites in Si₃N₄. Where we compared them, HSE06's gaps of such cells lay from about 1.5 eV under measured ones (SiO₂ and AlN) to about 1 over (Nb₂O₅), so whether a level near an edge is in a real film's gap isn't settled.", "check_against_measurements": "In HSE06, eleven vertical levels in amorphous oxides were 0.9 eV from measured absorption, photoemission and detrapping energies (root mean square), which misses our bar of 0.6, though an absorption also has the attraction that these leave out. The error in a change was 1.2 eV, against 2.1 for predicting none. HSE06's thermodynamic levels in two silicate glasses failed against redox potentials in melts: under 80% of pairs were in order, and changes were worse than predicting none. A melt compensates each charge and these cells don't, and the errors follow the defect's charge, by about 1 eV for each unit.", "definitions": "A level is the Fermi level at which two relaxed charges are equal in energy, whatever barrier lies between them. A vertical level keeps the atoms of its first charge, and has no attraction between electron and hole. Each method's edges are its own highest filled and lowest empty levels of the same cell with nothing added. They can be tail states, and they and the film's own traps can lie on the miscoordinated atoms that a fast quench leaves. U is the level at which a charge gains an electron less that at which it loses one. It is given only at sites where every carrier is on or beside the defect, so its mean needn't be the difference of the mean levels. A carrier counts as spread if under about half of it lies in a sphere of 15 atoms' volume. So small a cell can't hold a shallow, hydrogen-like state. A state with no unpaired electron is spin-restricted. Each method has its own state of each charge, which is the lowest that it found, except that one with a spread carrier has to be 0.7 eV lower to count, and one with a carrier trapped elsewhere 0.5 eV. Charges that weren't tried can be lower, as the film itself can trap further carriers. A bond is any contact within 0.45 Å of the covalent radii's sum that no third atom bridges at over 80°. Formation energies have the Fermi level at the method's own valence edge, and exchange atoms with orthorhombic S₈ and O₂ molecules. They leave out what the glass itself gained, where undoing the defect shows a gain. An atom's spin or share is that in its Voronoi cell.", "charges_tried": ["+2", "+1", "0", "−1"], "site": "1 of 6", "place_angstrom": [1.57, 5.08, 10.73], "bonds_of_the_O_that_was_there_in_r2scan": "Hf at 2.04, Hf at 2.13, Hf at 2.17, Hf at 2.38 Å", "the_host_cells_atoms_by_number_of_bonds_in_r2scan": {"Hf": {"6": 14, "7": 14, "8": 8}, "O": {"2": 1, "3": 41, "4": 29, "5": 1}}, "structure_before_relaxing_made_from_the_r2scan_host": {"lattice_angstrom": [[10.566, 0.143, -0.157], [0.142, 10.863, -0.103], [-0.16, -0.101, 11.085]], "positions_angstrom": {"Hf1": [2.83, 9.88, 4.2], "Hf2": [1.1, 7.46, 5.82], "Hf3": [1.39, 3.92, 6.67], "Hf4": [3.85, 0.9, 6.82], "Hf5": [7.63, 8.93, 0.02], "Hf6": [0.51, 0.97, 2.54], "Hf7": [5.43, 5.91, 0.82], "Hf8": [6.88, 2.79, 9.57], "Hf9": [0.2, 3.37, 9.79], "Hf10": [7.76, 5.95, 9.0], "Hf11": [4.7, 8.28, 9.58], "Hf12": [6.27, 1.46, 5.02], "Hf13": [2.4, 4.17, 1.29], "Hf14": [4.3, 10.54, 1.34], "Hf15": [9.91, 8.02, 3.05], "Hf16": [9.15, 10.54, 5.29], "Hf17": [3.37, 2.3, 9.87], "Hf18": [4.66, 7.24, 6.59], "Hf19": [7.89, 0.35, 2.36], "Hf20": [9.37, 0.56, 10.02], "Hf21": [6.86, 10.21, 8.13], "Hf22": [10.09, 8.23, 8.78], "Hf23": [8.76, 3.55, 6.16], "Hf24": [6.33, 8.5, 3.11], "Hf25": [0.06, 4.59, 3.46], "Hf26": [2.98, 2.38, 4.25], "Hf27": [1.3, 10.69, 7.79], "Hf28": [5.25, 2.62, 1.64], "Hf29": [8.43, 3.65, 1.19], "Hf30": [0.07, 6.25, 0.44], "Hf31": [7.87, 7.48, 5.91], "Hf32": [2.57, 5.91, 9.0], "Hf33": [5.49, 4.24, 6.86], "Hf34": [1.37, 9.25, 11.39], "Hf35": [6.95, 5.21, 3.91], "Hf36": [3.57, 5.76, 3.68], "O37": [3.37, 9.23, 10.92], "O38": [9.57, 8.49, 5.09], "O39": [4.22, 0.54, 4.81], "O40": [8.63, 4.25, 3.15], "O41": [2.27, 2.12, 6.36], "O42": [9.65, 5.28, 9.69], "O43": [1.65, 5.54, 2.61], "O44": [7.63, 1.1, 8.89], "O45": [7.4, 4.0, 7.93], "O46": [3.64, 5.94, 1.58], "O47": [0.39, 12.24, 8.94], "O48": [6.81, 3.52, 5.24], "O49": [5.11, 5.43, 5.17], "O50": [10.19, 3.73, 7.6], "O51": [8.99, 2.66, 10.37], "O52": [10.46, 3.65, 5.08], "O53": [4.62, 2.68, 5.79], "O54": [3.1, 7.26, 5.18], "O55": [4.35, 1.15, 11.2], "O56": [5.33, 8.9, 7.7], "O57": [0.48, 11.11, 0.58], "O58": [2.15, -0.59, 2.12], "O59": [1.9, 2.61, -0.04], "O60": [2.14, 3.74, 8.69], "O61": [1.23, 8.68, 4.12], "O62": [7.28, 10.46, 4.15], "O63": [7.04, 4.73, 10.56], "O64": [3.84, 1.41, 2.5], "O65": [6.16, 7.8, 1.01], "O66": [2.97, 0.69, 8.67], "O67": [1.38, 2.88, 2.81], "O68": [6.01, 9.84, 10.01], "O69": [10.43, 4.32, 0.96], "O70": [8.49, 10.78, 0.35], "O71": [8.93, 7.05, 7.67], "O72": [0.64, 8.7, 7.35], "O73": [0.51, 8.13, 1.46], "O74": [8.61, 9.6, 9.19], "O75": [5.5, 6.5, 3.01], "O76": [8.98, 7.48, 10.52], "O77": [10.68, 6.4, 4.44], "O78": [6.57, 1.85, 3.04], "O79": [4.28, 3.85, 0.23], "O80": [2.4, 4.37, 4.91], "O81": [3.95, 5.31, 7.51], "O82": [3.97, 3.81, 2.96], "O83": [7.83, 7.12, 3.82], "O84": [8.25, 5.44, 5.61], "O85": [5.99, 8.08, 5.23], "O86": [9.84, 10.76, 3.3], "O87": [0.06, 11.17, 6.43], "O88": [6.11, -0.6, 1.78], "O89": [9.62, 6.34, 2.04], "O90": [6.39, 6.3, 7.3], "O91": [4.21, 6.37, 10.19], "O92": [3.28, 7.69, 8.19], "O93": [6.61, 7.43, 9.67], "O94": [6.91, 2.36, 0.45], "O95": [5.85, 0.65, 6.95], "O96": [9.22, 1.97, 2.02], "O97": [1.09, 7.4, 10.07], "O98": [8.2, 1.56, 5.74], "O99": [6.47, 4.42, 1.95], "O100": [8.0, 9.49, 6.66], "O101": [0.52, 9.84, 9.56], "O102": [8.29, 8.94, 2.13], "O103": [1.32, 5.94, 7.26], "O104": [1.69, 0.76, 4.18], "O105": [2.78, 10.13, 6.31], "O106": [4.37, 9.18, 3.05], "O107": [5.03, 2.86, 8.65], "S108": [1.57, 5.08, 10.73]}}, "gap_in_hse06_ev": 5.63, "gap_in_r2scan_ev": 4.49, "levels": [{"charges": "+2/+1", "above_valence_edge_in_hse06_ev": 3.89, "below_conduction_edge_in_hse06_ev": 1.75, "above_valence_edge_in_r2scan_ev": 2.95}, {"charges": "+1/0", "above_valence_edge_in_hse06_ev": 1.73, "below_conduction_edge_in_hse06_ev": 3.9, "above_valence_edge_in_r2scan_ev": 1.05}, {"charges": "0/−1", "above_valence_edge_in_hse06_ev": 5.04, "below_conduction_edge_in_hse06_ev": 0.59, "above_valence_edge_in_r2scan_ev": 4.16, "notes_on_hse06": ["Here a carrier lies mainly on the film's atoms beyond the defect's first neighbours at charge −1, in a trap that the film has anyway or that the defect made."]}, {"charges": "+2/0", "above_valence_edge_in_hse06_ev": 2.81, "below_conduction_edge_in_hse06_ev": 2.82, "above_valence_edge_in_r2scan_ev": 2.0}], "vertical_levels": [{"from_charge": "+1", "to_charge": "+2", "above_valence_edge_in_hse06_ev": 1.15, "below_conduction_edge_in_hse06_ev": 4.48}, {"from_charge": "+1", "to_charge": "0", "above_valence_edge_in_hse06_ev": 3.74, "below_conduction_edge_in_hse06_ev": 1.89}, {"from_charge": "0", "to_charge": "+1", "above_valence_edge_in_hse06_ev": 0.54, "below_conduction_edge_in_hse06_ev": 5.09}], "u_by_charge_in_hse06_ev": {"+1": -2.15}, "states_in_hse06": [{"charge": "+2", "unpaired_electrons": 0, "carriers": "on or beside the defect", "lowest_of_the_charges_tried_at_fermi_levels": "below 2.81 eV", "formation_energy_in_r2scan_ev": 1.84, "correction_included_in_hse06_ev": 0.53, "bonds_of_the_added_S": "O at 1.64, Hf at 2.57, Hf at 2.61, Hf at 3.02 Å", "new_bonds_between_anions": ["O46–S108 at 1.64 Å"], "unpaired_electrons_tried_in_either_method": [0, 2], "starts": {"HSE06": 1, "r²SCAN": 16}, "largest_force_ev_per_angstrom": 0.028, "relaxed_positions_of_atoms_that_moved_over_0.15_angstrom": {"Hf7": [5.56, 5.85, 0.68], "Hf9": [0.1, 3.26, 9.67], "Hf13": [2.34, 4.07, 1.43], "Hf30": [-0.12, 6.25, 0.44], "Hf32": [2.65, 5.98, 8.87], "O42": [9.6, 5.14, 9.76], "O43": [1.76, 5.5, 2.78], "O46": [3.59, 6.08, 1.42], "O59": [1.84, 2.83, -0.11], "O60": [2.06, 3.91, 8.78], "O69": [10.56, 4.39, 1.02], "O73": [0.26, 8.25, 1.35], "O76": [8.87, 7.4, 10.44], "O91": [4.48, 6.31, 10.02], "O93": [6.66, 7.58, 9.55], "O97": [0.88, 7.02, 9.83], "S108": [2.27, 6.41, 11.42]}}, {"charge": "+1", "unpaired_electrons": 1, "carriers": "on or beside the defect", "formation_energy_in_r2scan_ev": 4.79, "correction_included_in_hse06_ev": 0.16, "bonds_of_the_added_S": "O at 2.06, Hf at 2.40, Hf at 2.43, Hf at 2.50 Å", "atoms_with_most_spin": [{"atom": "S108", "spin": 0.41}, {"atom": "O46", "spin": 0.33, "from_the_added_atom_angstrom": 2.1, "bonds": "Hf at 2.02, S at 2.06, Hf at 2.18, Hf at 2.42 Å"}], "other_minima": [{"uncorrected_energy_over_this_in_hse06_ev": 0.2, "unpaired_electrons": 1}], "unpaired_electrons_tried_in_either_method": [1], "starts": {"HSE06": 2, "r²SCAN": 12}, "largest_force_ev_per_angstrom": 0.009, "relaxed_positions_of_atoms_that_moved_over_0.15_angstrom": {"Hf13": [2.45, 3.9, 1.51], "Hf22": [10.0, 8.32, 8.68], "Hf30": [-0.16, 6.29, 0.46], "Hf32": [2.67, 5.96, 8.82], "O43": [1.78, 5.37, 2.8], "O73": [0.35, 8.19, 1.42], "O76": [8.83, 7.44, 10.45], "O80": [2.54, 4.29, 5.02], "O91": [4.39, 6.37, 10.08], "O93": [6.63, 7.59, 9.54], "O97": [0.87, 7.48, 9.99], "S108": [2.06, 5.76, 11.24]}}, {"charge": "0", "unpaired_electrons": 0, "lowest_of_the_charges_tried_at_fermi_levels": "above 2.81 eV and below 5.04 eV", "formation_energy_in_r2scan_ev": 5.84, "bonds_of_the_added_S": "Hf at 2.37, Hf at 2.39, Hf at 2.40, Hf at 2.63 Å", "unpaired_electrons_tried_in_either_method": [0], "starts": {"HSE06": 1, "r²SCAN": 10}, "largest_force_ev_per_angstrom": 0.033, "relaxed_positions_of_atoms_that_moved_over_0.15_angstrom": {"Hf13": [2.46, 3.99, 1.47], "Hf22": [9.99, 8.36, 8.72], "Hf29": [8.45, 3.53, 1.29], "Hf30": [-0.23, 6.33, 0.48], "Hf32": [2.77, 5.9, 8.72], "O42": [9.45, 5.21, 9.79], "O43": [1.75, 5.41, 2.77], "O56": [5.24, 9.05, 7.65], "O63": [6.76, 4.83, 10.42], "O68": [5.91, 9.95, 10.0], "O69": [10.35, 4.35, 1.1], "O76": [8.74, 7.47, 10.48], "O80": [2.53, 4.28, 5.0], "O81": [4.1, 5.35, 7.41], "O93": [6.54, 7.63, 9.54], "O97": [0.75, 7.59, 10.16], "S108": [1.66, 5.31, 10.77]}}, {"charge": "−1", "unpaired_electrons": 1, "carriers": "some trapped elsewhere in the film", "lowest_of_the_charges_tried_at_fermi_levels": "above 5.04 eV", "formation_energy_in_r2scan_ev": 9.99, "correction_included_in_hse06_ev": -0.01, "bonds_of_the_added_S": "Hf at 2.38, Hf at 2.39, Hf at 2.41, Hf at 2.63 Å", "atoms_with_most_spin": [{"atom": "Hf26", "spin": 0.28, "from_the_added_atom_angstrom": 5.8, "bonds": "O at 2.13, O at 2.17, O at 2.17, O at 2.18, O at 2.22, O at 2.24, O at 2.34, O at 2.36 Å"}, {"atom": "Hf12", "spin": 0.23, "from_the_added_atom_angstrom": 7.9, "bonds": "O at 2.08, O at 2.13, O at 2.15, O at 2.16, O at 2.18, O at 2.21, O at 2.22 Å"}], "other_minima": [{"uncorrected_energy_over_this_in_hse06_ev": 0.15, "unpaired_electrons": 1}, {"uncorrected_energy_over_this_in_hse06_ev": 0.42, "unpaired_electrons": 1}], "unpaired_electrons_tried_in_either_method": [1], "starts": {"HSE06": 3, "r²SCAN": 11}, "largest_force_ev_per_angstrom": 0.041, "relaxed_positions_of_atoms_that_moved_over_0.15_angstrom": {"Hf3": [1.43, 3.77, 6.64], "Hf4": [3.92, 0.72, 6.87], "Hf5": [7.5, 9.04, 0.01], "Hf10": [7.67, 6.08, 9.01], "Hf11": [4.61, 8.4, 9.51], "Hf13": [2.46, 4.0, 1.47], "Hf22": [9.98, 8.38, 8.7], "Hf26": [3.16, 2.3, 4.32], "Hf29": [8.45, 3.48, 1.33], "Hf30": [-0.26, 6.33, 0.48], "Hf32": [2.77, 5.88, 8.71], "O41": [2.27, 1.93, 6.45], "O42": [9.43, 5.21, 9.77], "O43": [1.74, 5.41, 2.8], "O53": [4.61, 2.59, 5.97], "O56": [5.19, 9.13, 7.63], "O63": [6.73, 4.87, 10.39], "O68": [5.89, 9.97, 10.01], "O69": [10.31, 4.36, 1.11], "O76": [8.71, 7.46, 10.48], "O78": [6.72, 1.8, 2.94], "O80": [2.59, 4.26, 5.04], "O81": [4.15, 5.36, 7.44], "O90": [6.47, 6.45, 7.25], "O93": [6.54, 7.69, 9.49], "O97": [0.72, 7.59, 10.15], "O103": [1.42, 5.86, 7.15], "S108": [1.64, 5.33, 10.77]}}]}